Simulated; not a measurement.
{"formula": "Er", "space_group": "P6_3/mmc", "property": "relaxed structure and ground state", "method": {"name": "revPBE", "program": "our DFT code", "in_general": "The crystal is relaxed with density functional theory in our DFT code, a plane-wave PAW code, using revPBE, a GGA functional, with spin. DFT starts from a learned potential's guess (PET-MAD or PET-OMat) where that lies near the starting structure, and from the starting structure too where the guess goes far. A few collinear magnetic orders are tried wherever a moment survives, and the relaxation keeps the starting symmetry unless such an order lowers it. All this is at 0 K, for perfectly ordered crystals, without zero-point energy, spin–orbit coupling, a Hubbard U or long-range dispersion forces.", "caveats": ["Holding 4f in the core can leave false steps in formation energy against La and Lu, which keep it in the valence. We haven't measured them in revPBE. A frozen 4f shell overstates the lanthanides' contraction. In our r²SCAN tests against measured cells, insulators' volumes were typically 2% too large with Pr or Nd and 1 to 2% too small with Dy to Tm, against 0.5% too large with Y, La or Lu.", "Our PAW files hold the 4f electrons of Er in the core, as those of a trivalent ion, so its 4f moments and levels are left out unless a method treats that shell by name."]}, "notes": ["Er is calculated as trivalent, with its 4f electrons held in the core, so their moment and levels are left out. Its PAW file is pslibrary's, regenerated by Quantum ESPRESSO 7.5's atomic code with an added f projector that was set by agreement with VASP.", "Holding 4f in the core can leave false steps in formation energy against La and Lu, which keep it in the valence. We haven't measured them in revPBE. A frozen 4f shell overstates the lanthanides' contraction. In our r²SCAN tests against measured cells, insulators' volumes were typically 2% too large with Pr or Nd and 1 to 2% too small with Dy to Tm, against 0.5% too large with Y, La or Lu."], "values": {"volume_Å3_per_atom": 31.87, "density_g_per_cm3": 8.71, "formation_energy_eV_per_atom": 0.0, "band_gap_eV": 0.0, "magnetic_order_without_4f_moments": "none"}, "structure": {"cell": {"a": 3.619, "c": 5.62}, "sites": [["Er", "2c", "1/3", "2/3", 0.25]], "relaxed_in": "revPBE", "starting_structure": "a measured one from the Crystallography Open Database", "before_relaxation": {"space_group": "P6_3/mmc", "cell": {"a": 3.559, "c": 5.587}, "sites": [["Er", "2c", "1/3", "2/3", 0.25]]}}, "measured": ["Measured at an unlisted temperature: a = 3.559 Å and c = 5.587 Å (Spedding et al., Acta Crystallographica, 1956; COD 9010995). The relaxed volume is 4.0% larger."], "notes_on_the_results": {"notes": ["Relaxed Er: space group P6_3/mmc, 2 atoms in the primitive cell, 31.87 Å³ per atom, 8.71 g/cm³", "Neighbours: Er has 12 Er (6 at 3.50 and 6 at 3.62 Å) [anticuboctahedron].", "Formation energy: 0.000 eV per atom, from hcp Er (space group P6_3/mmc).", "Magnetism: no moments. No lower state came from starting with parallel or opposed spins. Er's 4f moment is left out, since its 4f electrons are held in the core.", "Band gap (revPBE): none, so it is a metal. The density of states at the Fermi level, averaged over about 0.1 eV, is 1.78 per eV per atom."]}, "run_times": {"this_calculation": ["Our DFT code, revPBE single point, 6 runs: from 1 s (2 atoms, 196 k-points, spin-polarised) to 9 s (4 atoms, 576 k-points, spin-polarised, light settings) on 4 vCPUs (AMD EPYC), summing to 29 s.", "Our DFT code, revPBE relaxation, 2 runs (2 atoms): 6 s (1,764 k-points, 6 steps) and 8 s (3,888 k-points, 3 steps) on 4 vCPUs (AMD EPYC).", "Our DFT code, revPBE single point with band energies (2 atoms, 847 k-points, bands at 259 k-points): 2 s on 4 vCPUs (AMD EPYC).", "Together these used 3.0 vCPU-minutes."]}}